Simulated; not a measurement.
{"formula": "Sr2MnNi3As4", "space_group": "P-4m2", "property": "band gap", "method": {"name": "HSE06, without phonons or spin–orbit coupling", "program": "dft", "known_error": "In our tests HSE06 closed several narrow gaps, of up to 0.3 eV, and an optical one of 0.75 eV. A zero can also be false where the real crystal has a lower symmetry."}, "notes": ["The run keeps the crystal's symmetry, so it could miss a gap that needs orbitals or charges to order.", "The remaining notes are on the crystal's structure and ground state.", "r²SCAN can give a metal moments that are too large, or that the real one lacks, and can choose the wrong order."], "values": {"band_gap_eV": 0.0}, "structure": {"cell": {"a": 4.246, "c": 9.937}, "sites": [["Sr", "2g", 0, 0.5, 0.2588], ["Mn", "1a", 0, 0, 0], ["Ni", "1b", 0.5, 0.5, 0], ["Ni", "2g", 0, 0.5, 0.6111], ["As", "1c", 0.5, 0.5, 0.5], ["As", "1d", 0, 0, 0.5], ["As", "2g", 0, 0.5, 0.8613]], "relaxed_in": "r²SCAN", "starting_structure": "a calculated one from the Alexandria database"}, "ground_state": {"method": "r²SCAN", "program": "dft", "energy_above_hull_meV_per_atom": 38, "band_gap_eV": 0.0, "magnetic_order": "ferromagnetic"}, "notes_on_the_results": {"notes": ["Neither spin has a gap at the Fermi level in HSE06."]}, "run_times": {"this_property": ["HSE06 single point with band energies (10 atoms, 147 k-points, bands at 4 k-points, spin-polarised): 1.9 min on 16 vCPUs (AMD EPYC).", "HSE06 single point (10 atoms, 147 k-points, spin-polarised): 1.7 min on 16 vCPUs (AMD EPYC).", "Together these used 57 vCPU-minutes."]}}